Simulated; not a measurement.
{"material": "amorphous SiO₂/largely crystalline HfO₂ with an oxide layer of 75% Mo and 25% P", "family": "dipole layers between amorphous silica and largely crystalline hafnia", "design": {"dopant": "Mo", "codopant": "P", "share": 25}, "added_cations_1e14_per_cm2": {"Mo": 5.44, "P": 1.81}, "method": "Learned potentials made this structure. NEP89 quenched the two films, and PET-MAD relaxed them, and then, with every mass set to 25 u, melted the middle of the stack at 5000 K, held it at 3200 K for 4.5 ps, cooled it to 1400 K in 9 ps and then to 100 K, and relaxed it. r²SCAN at 500 eV (PAW, Γ point, dipole correction) then relaxed it for up to 12 steps, towards 0.12 eV/Å. Atoms tagged 0 stayed where the potentials put them, and those tagged 2 moved as one body. The undoped stacks' and crystalline oxides' values were calculated beforehand in the DFT code, with the same PAW files. A threshold shift is the vacuum step of a blank, which is the same stack with a layer of HfO₂, less this stack's. In trials with P alone, no chain of bonds joined the silica to the hafnia in 3 of 16 cells. The shift of such a cell is that of two separate faces with the oxide between them, and not of a bonded gate stack.", "check_against_measurements": "This method missed its check: for six elements, differences between mean shifts were 0.32 V off, where 0.25 was allowed and predicting no change gives 0.44. That supports a large change's direction, and not its size. The other quantities are unchecked. No measured shift was compared for Mo. No measured shift was compared for P.", "limits": "There is no silicon channel, gate metal or fixed charge, and the layer was put at the interface by hand. The potentials have no explicit long-range electrostatics. PET-MAD's energies favour large dipoles more than r²SCAN's do, so it probably exaggerates differences between layers. The slab's free faces can set its gap. The melt's height is fixed by an assumed volume for each oxide, which the added thickness mostly repeats.", "note": "This is one small glass. Its step scatters from glass to glass by 0.6 to 1.2 V, depending on the layer, so only the mean of many is a prediction. A state's shares are as the DFT code divides it among the atoms, and another division would give other shares.", "zero_of_the_shifts": "The blank only adds HfO₂ to HfO₂, which should shift nothing, yet its vacuum step lies 0.26 ± 0.05 V from that of the stack with no layer, for an unknown cause. So the zero of these shifts is unsure by about that much, and those from the blank were mostly more negative than the measured ones. This layer's mean shift is negative from the blank and positive from the stack with no layer, so the calculation doesn't show which way it moves a threshold.", "r2SCAN": {"vacuum_step_hafnia_less_silica_eV": -0.878, "slab_gap_eV": 1.638, "highest_filled_state_shares": {"Si": 0.0, "O": 0.94, "Hf": 0.06, "Mo": 0.0, "P": 0.0}, "lowest_empty_state_shares": {"Si": 0.01, "O": 0.38, "Hf": 0.02, "Mo": 0.59, "P": 0.0}, "threshold_shift_V": -0.282, "largest_force_left_eV_per_angstrom": 0.088, "dopants": {"Mo": {"effective_coordination_number": 3.95, "oxygen_bond_angstrom": 1.792, "share_of_its_oxygens_on_Si": 0.16, "share_of_its_oxygens_on_Hf": 0.52}, "P": {"effective_coordination_number": 3.99, "oxygen_bond_angstrom": 1.541, "share_of_its_oxygens_on_Si": 0.0, "share_of_its_oxygens_on_Hf": 0.75}}, "Si_O_Si_bridges": 45, "oxygens_on_one_Si": 6, "O_O_bonds": 0}, "structure_from_the_learned_potentials": {"cell_angstrom": [10.5, 10.5, 31.0], "elements": "Si Si O O Si O Si O Si Si O O O O O O Si O O Si O O Si O O O O O Si O O O O Si O O Si Si O O Si O Si Si O O Si Si O O O O O O Si O O O O O O O Si O O Si O Si Si O O Si O O O O O O Hf O Hf O O O Hf O O O O O O O Hf O O Hf O O O Hf O Hf Hf Hf Hf O Hf O Hf Hf O Hf O O O O O Hf O O Hf Hf O O Hf Hf O O O O O O O O O Hf Hf O O O Hf O Hf Hf Mo Mo O O O O O O O O O P O Mo O O Mo O O Mo O O O O O O O P O Mo O", "tags": "0101000011100001110111100100111111100110000111000101011000111001111011102221111221112111112212221111212212212112212121122121211112111222112111121111111111111111111111111111111", "positions_angstrom": [[4.026, 0.804, 6.147], [8.019, 3.565, 12.004], [7.85, 9.579, 5.301], [8.104, 6.795, 9.688], [6.425, 9.243, 6.058], [7.815, 1.216, 8.514], [9.622, 6.257, 5.976], [5.628, 2.714, 8.794], [4.858, 7.668, 10.927], [2.815, 2.494, 10.589], [1.306, 5.447, 11.587], [0.784, 2.546, 5.456], [5.471, 4.987, 5.507], [0.204, 5.222, 5.276], [9.85, 6.064, 7.595], [5.68, 7.681, 9.529], [6.784, 1.908, 9.582], [10.195, 8.431, 10.407], [6.724, 6.075, 7.568], [6.625, 6.431, 9.11], [10.389, 4.373, 9.704], [3.748, 3.784, 10.28], [0.435, 4.103, 11.225], [9.876, 7.841, 5.629], [8.093, 5.905, 5.466], [4.454, 9.227, 11.238], [2.8, 4.302, 5.395], [1.184, 4.244, 7.468], [7.196, 6.581, 12.686], [6.012, 0.72, 10.372], [1.562, 6.303, 9.14], [2.301, 2.035, 9.138], [5.148, 4.214, 14.722], [4.814, 4.075, 9.081], [5.89, 5.115, 9.697], [3.598, 0.368, 7.68], [8.024, 10.09, 8.424], [2.125, 6.499, 10.662], [5.773, 7.148, 12.146], [4.524, 2.376, 5.991], [1.084, 0.961, 5.759], [5.212, 10.276, 5.674], [9.383, 9.387, 5.87], [8.635, 8.08, 10.552], [9.633, 3.649, 12.051], [3.599, 1.271, 11.308], [1.238, 4.073, 5.857], [2.177, 0.593, 8.469], [4.113, 4.438, 7.648], [2.885, 9.994, 14.15], [6.049, 7.687, 5.66], [3.739, 6.501, 10.726], [2.629, 0.649, 5.278], [8.018, 9.444, 9.911], [4.878, 0.285, 11.42], [6.734, 9.429, 7.661], [9.28, 9.691, 7.476], [1.032, 0.646, 7.347], [7.568, 2.88, 10.6], [1.505, 2.899, 11.424], [1.968, 7.983, 11.249], [10.432, 10.447, 5.177], [4.257, 4.004, 6.09], [5.507, 0.534, 12.91], [7.456, 5.071, 12.143], [1.033, 9.209, 10.863], [6.343, 10.02, 15.07], [0.467, 5.274, 8.488], [1.393, 9.525, 13.782], [8.301, 7.656, 12.092], [1.692, 10.055, 9.639], [6.55, 6.152, 5.974], [5.492, 9.839, 25.011], [7.958, 8.42, 23.668], [2.942, 9.962, 25.124], [7.636, 3.197, 21.274], [9.422, 4.173, 19.542], [0.282, 1.191, 23.188], [8.522, 7.333, 17.435], [10.465, 9.99, 25.167], [9.794, 1.416, 24.814], [9.423, 7.192, 15.471], [0.196, 8.247, 23.113], [6.286, 4.164, 16.847], [9.56, 4.753, 24.681], [1.992, 10.215, 21.454], [1.286, 7.896, 13.991], [1.133, 3.326, 21.498], [8.637, 5.199, 17.172], [0.02, 5.036, 22.974], [3.053, 6.62, 25.052], [7.982, 4.568, 23.497], [2.36, 3.561, 19.975], [0.557, 3.079, 24.96], [8.426, 6.446, 25.142], [6.713, 10.024, 23.441], [7.799, 2.385, 18.329], [7.338, 0.009, 18.869], [5.494, 4.768, 22.934], [4.994, 5.984, 18.64], [5.521, 1.364, 23.205], [4.063, 8.098, 21.339], [4.197, 8.302, 24.562], [1.886, 3.075, 23.435], [4.439, 9.485, 15.256], [2.709, 8.329, 23.148], [1.598, 10.026, 23.518], [3.937, 5.443, 16.859], [4.248, 1.116, 24.815], [3.788, 0.905, 21.287], [10.041, 6.466, 20.724], [9.619, 8.095, 24.719], [0.366, 6.505, 25.023], [5.406, 7.75, 22.865], [2.787, 4.867, 23.207], [7.84, 6.377, 21.773], [5.774, 1.806, 25.823], [1.076, 7.068, 19.564], [7.607, 10.066, 21.462], [8.644, 3.025, 25.523], [6.923, 6.394, 23.624], [9.093, 4.763, 21.5], [8.032, 0.936, 24.093], [1.742, 5.296, 19.224], [4.316, 5.003, 24.716], [5.61, 6.074, 15.522], [4.463, 7.613, 15.034], [2.332, 7.029, 21.239], [5.199, 6.882, 20.35], [3.473, 3.08, 24.885], [3.756, 2.916, 21.587], [7.916, 7.823, 19.265], [2.077, 3.506, 15.055], [5.545, 6.832, 24.998], [2.727, 1.211, 23.293], [1.68, 6.53, 23.453], [5.613, 3.706, 21.115], [5.776, 1.654, 20.477], [6.005, 4.358, 25.502], [4.324, 4.281, 19.578], [0.762, 0.243, 19.863], [1.857, 9.302, 18.695], [8.723, 8.092, 20.952], [6.834, 2.873, 24.583], [9.692, 0.109, 16.277], [7.034, 0.874, 13.976], [10.493, 5.267, 13.906], [6.329, 6.816, 17.257], [10.351, 7.324, 18.008], [10.351, 9.023, 20.301], [6.131, 1.984, 15.48], [8.609, 9.297, 16.682], [4.131, 2.851, 16.603], [4.714, 9.881, 22.212], [8.666, 1.302, 15.552], [5.451, 3.257, 15.904], [7.446, 2.562, 13.17], [0.431, 6.515, 14.927], [6.725, 4.882, 19.451], [2.448, 1.48, 19.72], [8.03, 4.105, 18.439], [4.125, 9.598, 19.726], [3.472, 7.544, 18.457], [2.565, 4.118, 16.544], [9.425, 1.207, 20.255], [3.889, 9.718, 17.191], [0.392, 10.124, 14.96], [10.498, 0.62, 17.756], [0.902, 9.996, 12.296], [1.413, 5.758, 16.23], [7.082, 6.525, 14.282], [3.366, 9.076, 18.477], [1.789, 3.207, 17.817], [7.608, 0.995, 20.185], [8.268, 0.008, 13.247]]}, "structure_after_r2SCAN": {"cell_angstrom": [10.5, 10.5, 31.0], "elements": "Si Si O O Si O Si O Si Si O O O O O O Si O O Si O O Si O O O O O Si O O O O Si O O Si Si O O Si O Si Si O O Si Si O O O O O O Si O O O O O O O Si O O Si O Si Si O O Si O O O O O O Hf O Hf O O O Hf O O O O O O O Hf O O Hf O O O Hf O Hf Hf Hf Hf O Hf O Hf Hf O Hf O O O O O Hf O O Hf Hf O O Hf Hf O O O O O O O O O Hf Hf O O O Hf O Hf Hf Mo Mo O O O O O O O O O P O Mo O O Mo O O Mo O O O O O O O P O Mo O", "tags": "0101000011100001110111100100111111100110000111000101011000111001111011102221111221112111112212221111212212212112212121122121211112111222112111121111111111111111111111111111111", "positions_angstrom": [[4.026, 0.804, 6.147], [8.045, 3.722, 11.882], [7.85, 9.579, 5.301], [8.083, 6.843, 9.674], [6.425, 9.243, 6.058], [7.815, 1.216, 8.514], [9.622, 6.257, 5.976], [5.628, 2.714, 8.794], [4.849, 7.768, 10.859], [2.813, 2.522, 10.594], [1.365, 5.45, 11.597], [0.784, 2.546, 5.456], [5.471, 4.987, 5.507], [0.204, 5.222, 5.276], [9.85, 6.064, 7.595], [5.66, 7.722, 9.458], [6.837, 1.976, 9.588], [10.177, 8.496, 10.306], [6.724, 6.075, 7.568], [6.606, 6.456, 9.1], [10.414, 4.38, 9.724], [3.719, 3.82, 10.252], [0.464, 4.135, 11.249], [9.876, 7.841, 5.629], [8.093, 5.905, 5.466], [4.493, 9.334, 11.169], [2.8, 4.302, 5.395], [1.184, 4.244, 7.468], [7.202, 6.704, 12.615], [6.138, 0.896, 10.582], [1.512, 6.347, 9.159], [2.271, 2.022, 9.167], [4.791, 4.761, 14.434], [4.81, 4.082, 9.076], [5.858, 5.148, 9.695], [3.598, 0.368, 7.68], [8.024, 10.09, 8.424], [2.082, 6.572, 10.679], [5.761, 7.204, 12.056], [4.524, 2.376, 5.991], [1.084, 0.961, 5.759], [5.212, 10.276, 5.674], [9.383, 9.387, 5.87], [8.628, 8.137, 10.512], [9.653, 3.745, 12.104], [3.645, 1.342, 11.313], [1.238, 4.073, 5.857], [2.177, 0.593, 8.469], [4.113, 4.438, 7.648], [2.782, 10.623, 13.939], [6.049, 7.687, 5.66], [3.688, 6.656, 10.665], [2.629, 0.649, 5.278], [7.975, 9.493, 9.917], [4.919, 0.37, 11.492], [6.734, 9.429, 7.661], [9.28, 9.691, 7.476], [1.032, 0.646, 7.347], [7.692, 3.045, 10.448], [1.508, 2.909, 11.449], [1.837, 8.016, 11.363], [10.432, 10.447, 5.177], [4.257, 4.004, 6.09], [5.413, 0.478, 13.064], [7.522, 5.232, 12.027], [1.002, 9.262, 10.82], [6.465, 10.528, 15.272], [0.467, 5.274, 8.488], [1.304, 10.109, 13.657], [8.286, 7.807, 12.058], [1.758, 9.99, 9.586], [6.55, 6.152, 5.974], [5.297, 10.617, 24.711], [7.763, 9.198, 23.369], [2.747, 10.741, 24.824], [7.424, 3.975, 20.988], [9.133, 5.018, 19.234], [0.086, 1.97, 22.888], [8.287, 8.017, 17.162], [10.27, 10.769, 24.868], [9.599, 2.194, 24.515], [9.114, 7.998, 15.193], [-0.004, 9.026, 22.81], [6.098, 4.649, 16.447], [9.366, 5.532, 24.382], [1.81, 10.963, 21.158], [1.202, 8.534, 14.093], [0.909, 4.086, 21.201], [8.385, 5.889, 16.84], [-0.17, 5.817, 22.681], [2.858, 7.398, 24.752], [7.787, 5.346, 23.198], [2.143, 4.319, 19.694], [0.362, 3.857, 24.661], [8.232, 7.224, 24.842], [6.518, 10.802, 23.142], [7.685, 3.078, 18.055], [7.104, 0.74, 18.589], [5.301, 5.538, 22.634], [4.672, 6.748, 18.358], [5.326, 2.142, 22.906], [3.852, 8.887, 21.035], [4.002, 9.08, 24.263], [1.692, 3.853, 23.136], [4.454, 10.17, 14.915], [2.515, 9.108, 22.849], [1.403, 10.804, 23.218], [3.676, 6.095, 16.545], [4.054, 1.894, 24.515], [3.616, 1.689, 20.993], [9.857, 7.254, 20.456], [9.424, 8.873, 24.42], [0.172, 7.284, 24.724], [5.182, 8.508, 22.564], [2.592, 5.646, 22.908], [7.638, 7.16, 21.465], [5.579, 2.584, 25.523], [0.881, 7.82, 19.262], [7.412, 10.831, 21.161], [8.449, 3.804, 25.224], [6.728, 7.172, 23.325], [8.899, 5.557, 21.207], [7.838, 1.714, 23.794], [1.538, 6.049, 18.935], [4.121, 5.781, 24.417], [5.379, 6.6, 15.249], [4.506, 8.303, 14.678], [2.129, 7.797, 20.94], [4.986, 7.695, 20.009], [3.278, 3.858, 24.586], [3.551, 3.688, 21.319], [7.722, 8.591, 18.971], [1.782, 4.071, 14.811], [5.35, 7.61, 24.699], [2.532, 1.99, 22.994], [1.485, 7.308, 23.154], [5.406, 4.47, 20.83], [5.569, 2.416, 20.172], [5.81, 5.137, 25.203], [4.067, 5.069, 19.333], [0.592, 1.012, 19.591], [1.631, 10.13, 18.307], [8.533, 8.874, 20.657], [6.639, 3.651, 24.284], [9.672, 0.902, 16.082], [7.089, 1.196, 14.018], [10.219, 6.11, 13.578], [6.082, 7.394, 16.982], [10.114, 7.903, 17.707], [10.16, 9.786, 19.956], [5.682, 2.444, 15.11], [8.76, 10.064, 16.661], [3.862, 3.477, 16.397], [4.545, 10.655, 21.888], [8.457, 1.971, 15.352], [5.151, 3.776, 15.579], [7.306, 2.767, 12.984], [0.124, 7.197, 14.788], [6.421, 5.554, 19.1], [2.279, 2.244, 19.439], [7.762, 4.82, 18.117], [3.887, 10.331, 19.384], [3.144, 8.281, 18.145], [2.312, 4.723, 16.27], [9.23, 1.924, 19.953], [3.725, 10.37, 16.832], [0.305, 10.905, 14.718], [10.458, 1.589, 17.473], [0.809, 10.25, 12.111], [1.084, 6.29, 16.008], [7.046, 6.685, 14.199], [3.133, 9.829, 18.126], [1.505, 3.917, 17.589], [7.405, 1.758, 19.871], [8.256, 0.255, 13.266]]}, "run_times": ["melt and quench of 2 cells with the learned potential PET-MAD, 64 runs (175 atoms): 2,249 to 5,786 s each on 4 vCPUs (AMD EPYC, Intel Xeon).", "r²SCAN relaxation, 127 runs (175 atoms): 171 to 1,363 s each on 16 vCPUs (AMD EPYC, Intel Xeon).", "HSE06 single point, 3 runs (175 atoms): 626 to 751 s each on 16 vCPUs (AMD EPYC).", "r²SCAN relaxation (175 atoms): 1,046 s on 16 vCPUs (Intel Xeon)."]}